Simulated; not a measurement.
{"formula": "LaCu3Rh4O12", "space_group": "Im-3", "property": "electronic permittivity and Born charges", "method": {"name": "HSE06 perturbation theory, with the ions held, on the structure from r²SCAN", "program": "dft", "known_error": "In our tests of HSE06 on 19 crystals without moments, the electronic permittivity was typically 2% from the measured one, and at worst 35% too low."}, "notes": ["The indices and the reflectance, at normal incidence, hold well below the gap and above the vibrations, and the polarisability is by Clausius and Mossotti's relation.", "Tensors have x along a and y in the plane of a and b, and a Born tensor is that of the atom at its site's listed position, with a row for each direction of the field.", "The structure's stability wasn't tested in HSE06.", "The remaining notes are on the crystal's structure and ground state.", "r²SCAN puts Cu's and Ag's filled d levels too high, so such a compound's gap is typically 0.8 to 1.5 eV too narrow, and can close."], "caution": "Some of these results are doubtful; see the notes after them.", "structure": {"cell": {"a": 7.447}, "sites": [["La", "2a", 0, 0, 0], ["Cu", "6b", 0, 0.5, 0.5], ["Rh", "8c", 0.25, 0.25, 0.25], ["O", "24g", 0, 0.1667, 0.3114]], "relaxed_in": "r²SCAN", "starting_structure": "a calculated one from the Alexandria database"}, "values": {"electronic_permittivity": 9.53, "refractive_index": 3.09, "principal_refractive_indices": [3.087, 3.087, 3.087], "birefringence": 0.0, "reflectance_below_the_gap": 0.261, "electronic_polarisability_Å3_per_formula_unit": 36.5, "electronic_permittivity_tensor": [[9.53, 0, 0], [0, 9.53, 0], [0, 0, 9.53]], "born_charges_e": [{"site": "La", "mean": 4.82}, {"site": "Cu", "mean": 2.31, "tensor": [[3.49, 0, 0], [0, 0.6, 0], [0, 0, 2.83]]}, {"site": "Rh", "mean": 1.09, "tensor": [[1.09, 0.8, 0.65], [0.65, 1.09, 0.8], [0.8, 0.65, 1.09]]}, {"site": "O", "mean": -1.34, "tensor": [[-2.27, 0, 0], [0, -0.74, 0.1], [0, 0.22, -1.02]]}]}, "ground_state": {"method": "r²SCAN", "program": "dft", "energy_above_hull_meV_per_atom": 0, "magnetic_order": "none"}, "notes_on_the_results": {"notes": ["Where the gap without exact exchange is narrow or closed, as it is here, HSE06's electronic permittivity can be far off."]}, "run_times": {"this_property": ["HSE06 single point (20 atoms, 32 k-points): 46 s on 16 vCPUs (Intel Xeon).", "HSE06 DFPT permittivity and Born charges with their ground state (20 atoms, 32 k-points, further k-points of its own for the field's response): 3.0 min on 16 vCPUs (Intel Xeon).", "Together these used 59 vCPU-minutes."]}}